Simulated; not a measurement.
{"formula": "Cu3NbS4", "space_group": "P-43m", "property": "relaxed structure and ground state", "method": {"name": "AM05", "program": "VASP 6.6.1", "in_general": "The crystal is relaxed with density functional theory in VASP, a plane-wave PAW code, using AM05, a GGA functional, with spin. DFT starts from a learned potential's guess (PET-MAD or PET-OMat) where that lies near the starting structure, and from the starting structure too where the guess goes far. A few collinear magnetic orders are tried wherever a moment survives, and the relaxation keeps the starting symmetry unless such an order lowers it. All this is at 0 K, for perfectly ordered crystals, without zero-point energy, spin–orbit coupling, a Hubbard U or long-range dispersion forces. VASP gives the energies, forces and stresses, and our own optimiser moves the atoms and the cell, with the stress corrected for the finite cutoff."}, "structure": {"cell": {"a": 5.448}, "sites": [["Cu", "3c", 0, 0.5, 0.5], ["Nb", "1b", 0.5, 0.5, 0.5], ["S", "4e", 0.2562, 0.2562, 0.2562]], "relaxed_in": "AM05", "starting_structure": "a measured one from the Crystallography Open Database", "before_relaxation": {"space_group": "P-43m", "cell": {"a": 5.5}, "sites": [["Cu", "3c", 0, 0.5, 0.5], ["Nb", "1b", 0.5, 0.5, 0.5], ["S", "4e", 0.2574, 0.2574, 0.2574]]}}, "values": {"volume_Å3_per_atom": 20.21, "density_g_per_cm3": 4.23, "band_gap_eV": 1.68, "least_direct_gap_eV": 2.11, "magnetic_order": "none"}, "measured": ["Measured at 294 K: a = 5.500 Å (Kars et al., Acta Crystallographica E, 2005; COD 2206580). The relaxed volume is 2.8% smaller. In the measured cell, the relaxed fractional coordinates put every atom within 0.02 Å of its measured place."], "notes_on_the_results": {"notes": ["Relaxed Cu₃NbS₄: space group P-43m, 8 atoms in the primitive cell, 20.21 Å³ per atom, 4.23 g/cm³", "Neighbours: Cu has 4 S at 2.34 Å and 2 Nb at 2.72 Å [CuS₄ tetrahedron]. Nb has 4 S at 2.30 Å and 6 Cu at 2.72 Å [NbS₄ tetrahedron]. S has 1 Nb at 2.30 Å and 3 Cu at 2.34 Å. The shortest Cu–Cu distance is 3.85 Å.", "Elemental S couldn't be calculated in AM05, so there is no formation energy.", "Magnetism: no moments survive from a start with parallel spins.", "Band gap (AM05): 1.68 eV, indirect, from R to X. The least direct gap is 2.11 eV, at a point near k = (0.5, 0.5, 0.29). Here k is in the reciprocal axes of the conventional cell."]}, "run_times": {"this_calculation": ["VASP, AM05 single point, 2 runs (8 atoms): 27 s (128 k-points) and 45 s (32 k-points, spin-polarised, light settings) on 16 vCPUs (AMD EPYC).", "The learned potential PET-OMat, finite-difference Hessian to precondition DFT's relaxation (8 atoms): 9 s on 4 vCPUs (AMD EPYC).", "VASP, AM05 relaxation (8 atoms, 32 k-points, 3 steps): 41 s on 16 vCPUs (AMD EPYC).", "VASP, AM05 single point with band energies (8 atoms, 54 k-points, bands at 83 k-points): 69 s on 16 vCPUs (Intel Xeon).", "Together these used 49 vCPU-minutes."]}}